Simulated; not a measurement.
{"formula": "Zn2SnGeN4", "space_group": "I-4", "property": "dielectric response", "method": {"name": "r²SCAN perturbation theory, at 0 K", "program": "dft", "known_error": "In our tests against measurements, in r²SCAN, electronic permittivities of main-group and closed-shell compounds were typically 4% too high (65 crystals), and static ones under 20 were 4% off (85, mostly measured at room temperature)."}, "notes": ["In our tests on crystals that have gaps under 1.5 eV and no Pb or Bi, the electronic permittivity was up to 40% off.", "The indices and the reflectance, at normal incidence, hold well below the gap and above the vibrations, and the polarisability is by Clausius and Mossotti's relation. A single permittivity is a mean over directions, and the single index and the reflectance follow from the mean electronic permittivity. The principal indices are listed lowest first, and the birefringence is their spread.", "Tensors have x along a and y in the plane of a and b, and a Born tensor is that of the atom at its site's listed position, with a row for each direction of the field. An element's sites are numbered in the structure's order.", "The listed frequencies are harmonic, at Γ and transverse, with each degenerate set given once. Stability away from Γ wasn't calculated.", "The static permittivity is for a cell that keeps its shape, so it leaves out any part from a piezoelectric strain.", "The values leave out spin–orbit coupling.", "The remaining notes are on the crystal's structure and ground state.", "The gap in r²SCAN is typically 20 to 30% too narrow, by our tests."], "caution": "Some of these results are doubtful; see the notes after them.", "values": {"static_permittivity": 11.3, "electronic_permittivity": 6.43, "ionic_permittivity": 4.87, "refractive_index": 2.54, "principal_refractive_indices": [2.53, 2.53, 2.549], "birefringence": 0.019, "reflectance_below_the_gap": 0.189, "electronic_polarisability_Å3_per_formula_unit": 15.2, "static_permittivity_tensor": [[11.2, 0, 0], [0, 11.2, 0], [0, 0, 11.4]], "electronic_permittivity_tensor": [[6.4, 0, 0], [0, 6.4, 0], [0, 0, 6.5]], "born_charges_e": [{"site": "Zn1", "mean": 2.04, "tensor": [[2.07, -0.05, 0], [0.05, 2.07, 0], [0, 0, 1.97]]}, {"site": "Zn2", "mean": 2.07, "tensor": [[2.19, 0.16, 0], [-0.16, 2.19, 0], [0, 0, 1.82]]}, {"site": "Sn", "mean": 3.41, "tensor": [[3.29, 0.14, 0], [-0.14, 3.29, 0], [0, 0, 3.65]]}, {"site": "Ge", "mean": 3.16, "tensor": [[3.05, -0.43, 0], [0.43, 3.05, 0], [0, 0, 3.39]]}, {"site": "N", "mean": -2.67, "tensor": [[-2.75, 0.19, -0.41], [0.1, -2.54, 0.17], [-0.3, 0.19, -2.71]]}], "infrared_active_frequencies_cm-1": [155, 161, 172, 199, 259, 313, 458, 463, 549, 630, 676, 686], "permittivity_that_each_adds": [0.01, 0.0, 0.03, 0.05, 0.42, 0.06, 1.14, 1.25, 1.31, 0.01, 0.29, 0.29], "other_optical_frequencies_cm-1": [538, 587, 720], "highest_polar_longitudinal_frequency_cm-1": 756}, "structure": {"cell": {"a": 4.647, "c": 9.166}, "sites": [["Zn", "2a", 0, 0, 0], ["Zn", "2c", 0, 0.5, 0.25], ["Sn", "2b", 0, 0, 0.5], ["Ge", "2d", 0, 0.5, 0.75], ["N", "8g", 0.2306, 0.2647, 0.8673]], "relaxed_in": "r²SCAN", "starting_structure": "a calculated one from the Open Quantum Materials Database"}, "ground_state": {"method": "r²SCAN", "program": "dft", "energy_above_hull_meV_per_atom": 15, "magnetic_order": "none"}, "notes_on_the_results": {"notes": ["The k-mesh may be coarse for the vibrations. It wasn't refined further, since a small error in their forces would change the static permittivity by under 4%.", "The least direct gap is only 1.16 eV in r²SCAN, whose gaps are usually too narrow, so the electronic permittivity and the figures that follow from it may be too large. In our tests r²SCAN's ε∞ was 7% above measurement in GaAs, but 29% in Cu₂O, whose band edge has d states.", "Of the 4.87 that the ions add to the mean permittivity, 1.31 comes from the vibration at 549 cm⁻¹ (kinetic energy 87% N), 1.25 from that at 463 cm⁻¹ (87% N) and 1.14 from that at 458 cm⁻¹ (89% N). The lowest vibration that adds 0.1 or more is at 259 cm⁻¹ (45% Ge, 37% Zn and 12% Sn), and adds 0.42. The polar vibrations' mean frequency, weighted by what each adds and taken over inverse squares, is 447 cm⁻¹. That leaves out those under 259 cm⁻¹, which together add only 0.10.", "The lowest optical vibration's kinetic energy is 71% Zn and 18% Sn, and the highest one's 100% N."]}, "run_times": {"this_property": ["r²SCAN DFPT Γ-point phonons, permittivity and Born charges with their ground state (8 atoms, 245 k-points, further k-points of its own for the field's response): 46 s on 16 vCPUs (AMD EPYC)."]}}